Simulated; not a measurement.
{"series": "Ions by the loss of Br from GeCl₄₋ₙBrₙ, in the gas", "what_changes": "the number of Cl ligands that Br replaces, n", "about": "These values are gathered from the members' own records, and the series may have further members that aren't given here. A pair of members is compared in the methods that have both. The methods disagree on it if two put it in opposite orders, each by more than any stated margin, and it's otherwise too close to tell if one is within that margin. Signs are counted likewise. A percentage is null where the mean size is within the margin. Agreement between methods doesn't show that they're right.", "quantities": [{"quantity": "the threshold at 0 K of dissociative attachment, with the electron on what is lost, in eV", "methods_and_checks": ["A threshold is the least energy that an electron has to bring for the parts at rest, with no barrier or resonance calculated, and a negative one means that the step gives out energy. Single points in PySCF, in a triple-zeta basis with diffuse functions (quadruple zeta for CCSD(T)), on ωB97X-D3(BJ) structures, with a shared spin–orbit shift and, unless the value is vertical, zero-point energy. A member may never have been made. Each ion has the lowest form that any start reached. Other isomers weren't searched for, and may lie lower. Thresholds of attachment aren't checked against measurements."], "members": [{"member": "e⁻ + GeCl3Br → GeCl3 + Br⁻", "ωB97M-V": -0.14, "PBE0-D3(BJ)": -0.11, "r²SCAN-D4": -0.2, "B2GP-PLYP-D3(BJ)": -0.04, "CCSD(T)": -0.04}, {"member": "e⁻ + GeCl2Br2 → GeCl2Br + Br⁻", "ωB97M-V": -0.18, "PBE0-D3(BJ)": -0.16, "r²SCAN-D4": -0.25, "B2GP-PLYP-D3(BJ)": -0.09, "CCSD(T)": -0.09}, {"member": "e⁻ + GeClBr3 → GeClBr2 + Br⁻", "ωB97M-V": -0.22, "PBE0-D3(BJ)": -0.2, "r²SCAN-D4": -0.3, "B2GP-PLYP-D3(BJ)": -0.13, "CCSD(T)": -0.13}, {"member": "e⁻ + GeBr4 → GeBr3 + Br⁻", "ωB97M-V": -0.26, "PBE0-D3(BJ)": -0.24, "r²SCAN-D4": -0.34, "B2GP-PLYP-D3(BJ)": -0.17, "CCSD(T)": -0.17}], "agreement": {"margin": 0.05, "all methods": {"on_each_member's_sign": {"agree": 3, "disagree": 0, "too_close_to_tell": 1}, "on_each_pair's_order": {"agree": 3, "disagree": 0, "too_close_to_tell": 3}}, "PBE0-D3(BJ) against ωB97M-V": {"on_each_member's_sign": {"agree": 4, "disagree": 0}, "on_each_pair's_order": {"agree": 3, "disagree": 0, "too_close_to_tell": 3}, "mean_difference": 0.0225, "mean_absolute_difference_as_percent_of_the_mean_size": 11.3, "mean_absolute_difference_in_changes_between_members_as_percent_of_their_mean_size": 7.5}, "r²SCAN-D4 against ωB97M-V": {"on_each_member's_sign": {"agree": 4, "disagree": 0}, "on_each_pair's_order": {"agree": 3, "disagree": 0, "too_close_to_tell": 3}, "mean_difference": -0.0725, "mean_absolute_difference_as_percent_of_the_mean_size": 36.2, "mean_absolute_difference_in_changes_between_members_as_percent_of_their_mean_size": 17.5}, "B2GP-PLYP-D3(BJ) against ωB97M-V": {"on_each_member's_sign": {"agree": 3, "disagree": 0, "too_close_to_tell": 1}, "on_each_pair's_order": {"agree": 3, "disagree": 0, "too_close_to_tell": 3}, "mean_difference": 0.0925, "mean_absolute_difference_as_percent_of_the_mean_size": 46.2, "mean_absolute_difference_in_changes_between_members_as_percent_of_their_mean_size": 7.5}, "CCSD(T) against ωB97M-V": {"on_each_member's_sign": {"agree": 3, "disagree": 0, "too_close_to_tell": 1}, "on_each_pair's_order": {"agree": 3, "disagree": 0, "too_close_to_tell": 3}, "mean_difference": 0.0925, "mean_absolute_difference_as_percent_of_the_mean_size": 46.2, "mean_absolute_difference_in_changes_between_members_as_percent_of_their_mean_size": 7.5}}}, {"quantity": "the threshold at 0 K of dissociative ionisation, in eV", "methods_and_checks": ["A threshold is the least energy that an electron has to bring for the parts at rest, with no barrier or resonance calculated, and a negative one means that the step gives out energy. Single points in PySCF, in a triple-zeta basis with diffuse functions (quadruple zeta for CCSD(T)), on ωB97X-D3(BJ) structures, with a shared spin–orbit shift and, unless the value is vertical, zero-point energy. A member may never have been made. Each ion has the lowest form that any start reached. Other isomers weren't searched for, and may lie lower. The check that follows covers only the members that are marked as within it. On 16 measured thresholds of dissociative ionisation (of halomethanes, three hydrides and three carbonyls), ωB97M-V is off by a mean of 0.25 eV (2.1%), which passes the limit of 3% that was set beforehand, as do its trends."], "members": [{"member": "e⁻ + GeCl3Br → GeCl3⁺ + Br + 2 e⁻", "ωB97M-V": 11.58, "PBE0-D3(BJ)": 11.68, "r²SCAN-D4": 11.72, "B2GP-PLYP-D3(BJ)": 11.65, "CCSD(T)": 11.66}, {"member": "e⁻ + GeCl2Br2 → GeCl2Br⁺ + Br + 2 e⁻", "ωB97M-V": 11.41, "PBE0-D3(BJ)": 11.49, "r²SCAN-D4": 11.53, "B2GP-PLYP-D3(BJ)": 11.46, "CCSD(T)": 11.47}, {"member": "e⁻ + GeClBr3 → GeClBr2⁺ + Br + 2 e⁻", "ωB97M-V": 11.25, "PBE0-D3(BJ)": 11.32, "r²SCAN-D4": 11.35, "B2GP-PLYP-D3(BJ)": 11.29, "CCSD(T)": 11.3}, {"member": "e⁻ + GeBr4 → GeBr3⁺ + Br + 2 e⁻", "ωB97M-V": 11.1, "PBE0-D3(BJ)": 11.16, "r²SCAN-D4": 11.19, "B2GP-PLYP-D3(BJ)": 11.13, "CCSD(T)": 11.15}], "agreement": {"margin": 0.05, "all methods": {"on_each_member's_sign": {"agree": 4, "disagree": 0}, "on_each_pair's_order": {"agree": 6, "disagree": 0}}, "PBE0-D3(BJ) against ωB97M-V": {"on_each_member's_sign": {"agree": 4, "disagree": 0}, "on_each_pair's_order": {"agree": 6, "disagree": 0}, "mean_difference": 0.0775, "mean_absolute_difference_as_percent_of_the_mean_size": 0.7, "mean_absolute_difference_in_changes_between_members_as_percent_of_their_mean_size": 8.1}, "r²SCAN-D4 against ωB97M-V": {"on_each_member's_sign": {"agree": 4, "disagree": 0}, "on_each_pair's_order": {"agree": 6, "disagree": 0}, "mean_difference": 0.112, "mean_absolute_difference_as_percent_of_the_mean_size": 1.0, "mean_absolute_difference_in_changes_between_members_as_percent_of_their_mean_size": 10.6}, "B2GP-PLYP-D3(BJ) against ωB97M-V": {"on_each_member's_sign": {"agree": 4, "disagree": 0}, "on_each_pair's_order": {"agree": 6, "disagree": 0}, "mean_difference": 0.0475, "mean_absolute_difference_as_percent_of_the_mean_size": 0.4, "mean_absolute_difference_in_changes_between_members_as_percent_of_their_mean_size": 8.1}, "CCSD(T) against ωB97M-V": {"on_each_member's_sign": {"agree": 4, "disagree": 0}, "on_each_pair's_order": {"agree": 6, "disagree": 0}, "mean_difference": 0.06, "mean_absolute_difference_as_percent_of_the_mean_size": 0.5, "mean_absolute_difference_in_changes_between_members_as_percent_of_their_mean_size": 6.2}}}, {"quantity": "the threshold at 0 K of dissociative attachment, with the electron on what remains, in eV", "methods_and_checks": ["A threshold is the least energy that an electron has to bring for the parts at rest, with no barrier or resonance calculated, and a negative one means that the step gives out energy. Single points in PySCF, in a triple-zeta basis with diffuse functions (quadruple zeta for CCSD(T)), on ωB97X-D3(BJ) structures, with a shared spin–orbit shift and, unless the value is vertical, zero-point energy. A member may never have been made. Each ion has the lowest form that any start reached. Other isomers weren't searched for, and may lie lower. Thresholds of attachment aren't checked against measurements."], "members": [{"member": "e⁻ + GeCl3Br → GeCl3⁻ + Br", "ωB97M-V": -0.78, "PBE0-D3(BJ)": -0.59, "r²SCAN-D4": -0.59, "B2GP-PLYP-D3(BJ)": -0.61, "CCSD(T)": -0.62}, {"member": "e⁻ + GeCl2Br2 → GeCl2Br⁻ + Br", "ωB97M-V": -0.82, "PBE0-D3(BJ)": -0.64, "r²SCAN-D4": -0.64, "B2GP-PLYP-D3(BJ)": -0.66, "CCSD(T)": -0.68}, {"member": "e⁻ + GeClBr3 → GeClBr2⁻ + Br", "ωB97M-V": -0.86, "PBE0-D3(BJ)": -0.68, "r²SCAN-D4": -0.68, "B2GP-PLYP-D3(BJ)": -0.69, "CCSD(T)": -0.73}, {"member": "e⁻ + GeBr4 → GeBr3⁻ + Br", "ωB97M-V": -0.89, "PBE0-D3(BJ)": -0.71, "r²SCAN-D4": -0.72, "B2GP-PLYP-D3(BJ)": -0.73, "CCSD(T)": -0.78}], "agreement": {"margin": 0.05, "all methods": {"on_each_member's_sign": {"agree": 4, "disagree": 0}, "on_each_pair's_order": {"agree": 3, "disagree": 0, "too_close_to_tell": 3}}, "PBE0-D3(BJ) against ωB97M-V": {"on_each_member's_sign": {"agree": 4, "disagree": 0}, "on_each_pair's_order": {"agree": 3, "disagree": 0, "too_close_to_tell": 3}, "mean_difference": 0.182, "mean_absolute_difference_as_percent_of_the_mean_size": 21.8, "mean_absolute_difference_in_changes_between_members_as_percent_of_their_mean_size": 8.1}, "r²SCAN-D4 against ωB97M-V": {"on_each_member's_sign": {"agree": 4, "disagree": 0}, "on_each_pair's_order": {"agree": 3, "disagree": 0, "too_close_to_tell": 3}, "mean_difference": 0.18, "mean_absolute_difference_as_percent_of_the_mean_size": 21.5, "mean_absolute_difference_in_changes_between_members_as_percent_of_their_mean_size": 16.2}, "B2GP-PLYP-D3(BJ) against ωB97M-V": {"on_each_member's_sign": {"agree": 4, "disagree": 0}, "on_each_pair's_order": {"agree": 3, "disagree": 0, "too_close_to_tell": 3}, "mean_difference": 0.165, "mean_absolute_difference_as_percent_of_the_mean_size": 19.7, "mean_absolute_difference_in_changes_between_members_as_percent_of_their_mean_size": 10.8}, "CCSD(T) against ωB97M-V": {"on_each_member's_sign": {"agree": 4, "disagree": 0}, "on_each_pair's_order": {"agree": 3, "disagree": 0, "too_close_to_tell": 3}, "mean_difference": 0.135, "mean_absolute_difference_as_percent_of_the_mean_size": 16.1, "mean_absolute_difference_in_changes_between_members_as_percent_of_their_mean_size": 43.2}}}]}